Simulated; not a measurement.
{"formula": "Sc2Co2Cu", "space_group": "P4/mbm", "property": "magnetic ground state among collinear orders", "method": {"name": "r²SCAN", "program": "dft", "known_error": "On metals of V to Ni other than oxides and halides in our tests, it told rightly whether a magnet has a net moment or is an antiferromagnet in 82 of 96, made strong magnets' net moments 14% too large on average, and gave moments to 13 of 22 that have no magnetic order. Its competing phases and elements may have used any of our builds. Put on one zero, their energies agreed within 0.13 meV per atom in nine of ten, but about one magnetic run in fifty ended in another state."}, "notes": ["The moments are spins alone, and a site's is that within a sphere whose radius is about 0.4 of its atom's shortest bond.", "Moments that are too large can reverse the polarisation's sign, as they do in iron.", "r²SCAN puts the magnetic metals Cr, Fe and Co too low in energy beside many of their compounds, so one that has been made can seem unstable, most of all where that element is among its competing phases.", "In our tests r²SCAN made most magnetic metals' net moments too large, a few by over half. A weak moment can be several times too large, and even a large one may not be real."], "caution": "Some of these results are doubtful; see the notes after them.", "values": {"magnetic_order": "ferromagnetic", "kind_of_order_is_decided_in_this_method": true, "net_moment_μB_per_formula_unit": 1.53, "magnetisation_T": 0.23, "site_moments_μB": {"Sc": -0.2, "Co": 1.26}, "spin_polarisation_at_fermi_level_percent": -30, "list_of_orders": [{"order": "parallel spins", "energy_meV_per_magnetic_atom": 0}, {"order": "spins opposed in none of the Co–Co pairs at 2.36 Å, half at 3.51 Å and none at 3.70 Å", "energy_meV_per_magnetic_atom": 21}, {"order": "spins opposed in none of the Co–Co pairs at 2.36 Å, all at 3.51 Å and none at 3.70 Å", "energy_meV_per_magnetic_atom": 37}, {"order": "spins opposed in none of the Co–Co pairs at 2.36 Å, none at 3.51 Å and half at 3.70 Å", "energy_meV_per_magnetic_atom": 40}, {"order": "spins opposed in all of the Co–Co pairs at 2.36 Å, none at 3.51 Å and half at 3.70 Å", "energy_meV_per_magnetic_atom": 76}]}, "structure": {"cell": {"a": 6.614, "c": 3.531}, "sites": [["Sc", "4g", 0.1756, 0.6756, 0], ["Co", "4h", 0.3743, 0.8743, 0.5], ["Cu", "2b", 0, 0, 0.5]], "relaxed_in": "r²SCAN", "starting_structure": "a calculated one from the Alexandria database"}, "ground_state": {"method": "r²SCAN", "program": "dft", "energy_above_hull_meV_per_atom": 174}, "notes_on_the_results": {"notes": ["By their coarse meshes of k-points, the list's energies can be several meV off.", "The polarisation is averaged over about 0.1 eV, and is negative since it favours the minority spin.", "This is the lowest state found from 12 collinear starts. The list's distances and energies, per Co, are from rougher runs with fewer k-points, on the structure relaxed from parallel spins. With the two compared states relaxed and with the full k-points, the best other state of short period (spins opposed in none of the pairs at 2.36 Å, all at 3.51 Å and none at 3.70 Å) lies 7.8 meV per Co higher. An order that turns over less often, as with two layers up and two down, or unevenly, as with one spin in four, lies closer to parallel spins, at +4.7 meV per Co with the full k-points, but isn't counted as the best other state. The list leaves out further states, from +49 up.", "The best other state, which lay at +37 meV per Co in the rougher runs, has relaxed into a structure that differs from the ground state's by a strain of up to 5.8% and shifts of up to 0.02 Å. A start with parallel spins that is relaxed from there reaches no clearly lower form."]}}